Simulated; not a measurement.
{"material": "amorphous SiO₂/largely crystalline HfO₂ with an oxide layer of 50% Ba and 50% Tl, at 10.9×10¹⁴ cations/cm²", "family": "thinner and thicker dipole layers between amorphous silica and largely crystalline hafnia", "design": {"dopant": "Tl", "codopant": "Ba", "share": 50, "cations": 12}, "added_cations_1e14_per_cm2": {"Ba": 5.44, "Tl": 5.44}, "method": "Learned potentials made this structure. NEP89 quenched the two films, and PET-MAD relaxed them, and then, with every mass set to 25 u, melted the middle of the stack at 5000 K, held it at 3200 K for 4.5 ps, cooled it to 1400 K in 9 ps and then to 100 K, and relaxed it. r²SCAN at 500 eV (PAW, Γ point, dipole correction) then relaxed it for up to 12 steps, towards 0.12 eV/Å. Atoms tagged 0 stayed where the potentials put them, and those tagged 2 moved as one body. The undoped stacks' and crystalline oxides' values were calculated beforehand in the DFT code, with the same PAW files. A threshold shift is the vacuum step of a blank, which is the same stack with a layer of HfO₂, less this stack's. The blank's layer has as many cations as this one. What HSE06 adds to the blank is taken from a blank with eight. No cell was tested for whether bonds still join the silica to the hafnia.", "check_against_measurements": "At this dose the method failed its check. With La, Al and Y, mean shifts from the blank were 0.37 V off, where predicting no shift gives 0.29, though the three came out in the measured order. From the stack with no layer, which wasn't the check's zero, they were 0.20 V off. The measured values were interpolated or scaled from other doses, and the other elements and quantities are unchecked at this one. No measured shift was compared for Ba. No measured shift was compared for Tl.", "limits": "There is no silicon channel, gate metal or fixed charge, and the layer was put at the interface by hand. The potentials have no explicit long-range electrostatics. PET-MAD's energies favour large dipoles more than r²SCAN's do, so it probably exaggerates differences between layers. The slab's free faces can set its gap. The melt's height is fixed by an assumed volume for each oxide, which the added thickness mostly repeats.", "note": "This is one small glass. Its step scatters from glass to glass by 0.6 to 1.2 V, depending on the layer, so only the mean of many is a prediction. A state's shares are as the DFT code divides it among the atoms, and another division would give other shares.", "zero_of_the_shifts": "The blank only adds HfO₂ to HfO₂, which should shift nothing, yet its vacuum step lies 0.41 ± 0.05 V from that of the stack with no layer, for an unknown cause. So the zero of these shifts is unsure by about that much, and those from the blank were mostly more negative than the measured ones.", "threshold_shift_of_all_cells_V": {"mean": -1.543, "standard_error": 0.081, "cells": 124, "mean_from_the_stack_with_no_layer": -1.138}, "r2SCAN": {"vacuum_step_hafnia_less_silica_eV": 0.264, "slab_gap_eV": 2.88, "highest_filled_state_shares": {"O": 0.58, "Si": 0.01, "Hf": 0.01, "Ba": 0.01, "Tl": 0.38}, "lowest_empty_state_shares": {"O": 0.58, "Si": 0.15, "Hf": 0.01, "Ba": 0.06, "Tl": 0.2}, "threshold_shift_V": -1.41, "largest_force_left_eV_per_angstrom": 0.249, "dopants": {"Ba": {"effective_coordination_number": 5.57, "oxygen_bond_angstrom": 2.747, "share_of_its_oxygens_on_Si": 0.37, "share_of_its_oxygens_on_Hf": 0.6}, "Tl": {"effective_coordination_number": 2.37, "oxygen_bond_angstrom": 2.454, "share_of_its_oxygens_on_Si": 0.31, "share_of_its_oxygens_on_Hf": 0.62}}, "Si_O_Si_bridges": 45, "oxygens_on_one_Si": 6, "O_O_bonds": 0}, "structure_from_the_learned_potentials": {"cell_angstrom": [10.5, 10.5, 31.0], "elements": "O Si Si O O Si Si O O Si O O Si O O O O O Si O O O O O O O O O Si O O Si O O O Si Si O O O Si O O O Si O O Si O O Si Si Si O Si O O O O Si O O Si Si Si O Si Si O O O O O O Hf O Hf Hf O O O O Hf Hf O Hf O O O O O O Hf Hf O O Hf Hf O O Hf O O Hf Hf O O O O Hf Hf O O Hf O O Hf O O O O O Hf O O Hf O Hf O Hf O O O O Hf O O O Hf O O O O Hf Ba Tl O O O Ba O O Ba Ba O O O Ba Tl Tl O Tl Ba Tl Tl", "tags": "011101000001011010001111010101010000000011110111101000111001010111011001112211222121221112221211221122122221111211211122121212111222221211221121111111111111111111111", "positions_angstrom": [[0.079, 10.281, 7.784], [6.561, 2.946, 11.74], [6.992, 5.75, 10.971], [1.283, 3.52, 9.917], [1.404, 2.57, 7.581], [7.113, 3.575, 9.14], [5.028, 10.358, 7.149], [2.867, 2.865, 5.47], [10.083, 4.404, 7.804], [9.795, 4.608, 6.193], [2.537, 8.238, 8.553], [8.608, 3.242, 9.73], [1.362, 2.436, 5.959], [9.06, 9.005, 12.293], [4.18, 10.214, 11.193], [9.0, 10.304, 5.625], [7.997, 7.016, 10.989], [5.268, 10.115, 8.728], [1.043, 3.939, 8.38], [8.203, 4.44, 5.842], [8.714, 9.217, 9.524], [5.586, 6.215, 11.675], [10.373, 2.776, 11.858], [0.796, 9.202, 10.134], [4.459, 1.349, 6.845], [0.432, 9.393, 14.396], [0.972, 0.906, 5.569], [4.795, 7.927, 9.979], [0.024, 10.211, 6.147], [1.266, 4.983, 12.208], [4.045, 9.175, 6.616], [3.78, 2.867, 13.361], [6.815, 3.069, 7.625], [0.403, 8.743, 5.626], [2.076, 5.134, 7.986], [9.358, 0.05, 8.837], [3.682, 5.298, 8.208], [0.218, 3.483, 5.432], [10.279, 6.094, 5.743], [7.656, 1.917, 5.506], [4.284, 6.665, 10.817], [0.599, 7.363, 12.797], [7.288, 4.446, 11.938], [2.61, 2.727, 12.069], [0.621, 7.326, 6.366], [3.92, 5.443, 9.802], [5.31, 2.666, 12.671], [5.237, 9.475, 10.283], [6.696, 9.371, 11.029], [2.228, 7.192, 6.155], [10.014, 8.381, 13.547], [4.264, 2.882, 6.316], [7.805, 0.562, 6.37], [8.265, 0.832, 7.916], [9.151, 2.252, 10.913], [6.085, 2.834, 10.169], [6.901, 5.181, 9.43], [6.435, 10.212, 6.366], [4.238, 3.925, 7.574], [1.459, 6.537, 11.754], [4.31, 6.599, 7.454], [1.039, 6.6, 10.202], [3.308, 7.849, 7.164], [1.298, 3.521, 11.556], [1.062, 7.935, 9.243], [9.812, 1.03, 10.06], [7.058, 3.302, 6.054], [8.166, 8.669, 10.976], [3.051, 6.948, 11.838], [5.545, 3.432, 5.437], [0.199, 7.421, 7.95], [7.864, 1.936, 11.876], [1.469, 1.179, 18.011], [4.328, 5.887, 19.734], [4.154, 3.756, 24.042], [0.272, 3.759, 25.516], [5.464, 9.142, 21.378], [2.861, 7.289, 20.243], [5.57, 5.511, 23.559], [3.04, 5.506, 23.754], [2.714, 0.254, 25.565], [4.815, 3.928, 17.614], [6.818, 2.005, 25.142], [0.284, 5.577, 21.296], [8.292, 5.506, 23.754], [6.819, 9.004, 25.143], [3.751, 1.612, 19.601], [1.652, 8.83, 19.545], [4.292, 0.298, 21.959], [7.964, 7.254, 25.566], [5.523, 3.759, 25.514], [5.567, 2.009, 23.557], [8.204, 10.27, 18.943], [1.569, 9.003, 25.144], [9.524, 5.808, 19.718], [9.591, 3.748, 21.867], [1.569, 5.505, 25.145], [4.156, 7.256, 24.044], [9.496, 7.193, 21.904], [0.946, 5.335, 16.396], [1.569, 2.005, 25.142], [0.273, 0.258, 25.516], [4.348, 8.867, 19.692], [9.406, 3.756, 24.042], [9.405, 7.257, 24.043], [0.272, 7.26, 25.518], [0.318, 2.01, 23.559], [6.611, 7.36, 21.503], [1.548, 0.508, 21.083], [5.823, 5.462, 18.182], [5.381, 5.634, 21.403], [3.041, 9.005, 23.754], [7.224, 8.126, 18.693], [2.702, 0.002, 18.852], [7.964, 0.254, 25.565], [1.527, 3.16, 20.946], [5.45, 8.952, 17.539], [4.389, 3.702, 21.844], [2.714, 7.252, 25.567], [3.04, 2.007, 23.753], [6.836, 5.186, 20.075], [8.291, 9.006, 23.754], [3.117, 1.992, 21.378], [2.715, 3.755, 25.568], [1.472, 7.386, 21.707], [9.404, 0.256, 24.041], [9.645, 0.189, 22.002], [8.163, 7.179, 20.236], [6.496, 0.165, 17.977], [4.154, 0.256, 24.042], [5.522, 0.26, 25.515], [0.32, 5.51, 23.56], [8.291, 2.007, 23.752], [5.522, 7.259, 25.518], [0.386, 9.114, 21.33], [0.319, 9.009, 23.558], [9.216, 10.081, 17.264], [1.67, 5.724, 19.838], [6.819, 5.505, 25.144], [5.569, 9.009, 23.56], [4.15, 7.269, 21.909], [6.929, 10.214, 20.747], [7.965, 3.755, 25.567], [10.39, 1.933, 21.241], [10.239, 7.718, 17.049], [9.14, 4.013, 18.015], [3.745, 4.293, 14.048], [9.437, 8.83, 19.92], [9.044, 1.522, 19.78], [2.311, 3.771, 18.209], [5.023, 6.958, 17.201], [3.62, 9.813, 17.222], [6.781, 2.203, 21.207], [3.237, 9.736, 14.378], [5.879, 8.963, 15.6], [3.539, 1.614, 14.316], [7.458, 5.378, 17.035], [2.302, 0.613, 9.862], [10.007, 4.668, 14.732], [7.712, 10.416, 15.076], [9.05, 7.517, 14.539], [5.567, 2.198, 16.25], [6.598, 6.573, 14.888], [2.846, 6.138, 15.198], [0.098, 1.184, 16.089]]}, "structure_after_r2SCAN": {"cell_angstrom": [10.5, 10.5, 31.0], "elements": "O Si Si O O Si Si O O Si O O Si O O O O O Si O O O O O O O O O Si O O Si O O O Si Si O O O Si O O O Si O O Si O O Si Si Si O Si O O O O Si O O Si Si Si O Si Si O O O O O O Hf O Hf Hf O O O O Hf Hf O Hf O O O O O O Hf Hf O O Hf Hf O O Hf O O Hf Hf O O O O Hf Hf O O Hf O O Hf O O O O O Hf O O Hf O Hf O Hf O O O O Hf O O O Hf O O O O Hf Ba Tl O O O Ba O O Ba Ba O O O Ba Tl Tl O Tl Ba Tl Tl", "tags": "011101000001011010001111010101010000000011110111101000111001010111011001112211222121221112221211221122122221111211211122121212111222221211221121111111111111111111111", "positions_angstrom": [[0.079, 10.281, 7.784], [6.546, 2.913, 11.712], [6.954, 5.743, 10.905], [1.276, 3.516, 9.907], [1.404, 2.57, 7.581], [7.108, 3.554, 9.137], [5.028, 10.358, 7.149], [2.867, 2.865, 5.47], [10.083, 4.404, 7.804], [9.795, 4.608, 6.193], [2.537, 8.238, 8.553], [8.608, 3.238, 9.718], [1.362, 2.436, 5.959], [8.994, 9.024, 12.145], [4.102, 10.211, 11.15], [9.0, 10.304, 5.625], [7.952, 7.005, 10.856], [5.268, 10.115, 8.728], [1.043, 3.939, 8.38], [8.203, 4.44, 5.842], [8.665, 9.209, 9.435], [5.56, 6.234, 11.617], [10.375, 2.775, 11.84], [0.769, 9.225, 10.095], [4.459, 1.349, 6.845], [0.051, 9.244, 14.411], [0.972, 0.906, 5.569], [4.737, 7.93, 9.942], [0.024, 10.211, 6.147], [1.214, 5.001, 12.174], [4.045, 9.175, 6.616], [3.795, 2.942, 13.323], [6.815, 3.069, 7.625], [0.403, 8.743, 5.626], [2.076, 5.134, 7.986], [9.358, 0.05, 8.837], [3.682, 5.298, 8.208], [0.218, 3.483, 5.432], [10.279, 6.094, 5.743], [7.656, 1.917, 5.506], [4.238, 6.675, 10.792], [0.5, 7.418, 12.668], [7.228, 4.44, 11.87], [2.622, 2.769, 12.035], [0.621, 7.326, 6.366], [3.899, 5.432, 9.799], [5.307, 2.596, 12.632], [5.176, 9.472, 10.264], [6.636, 9.358, 10.973], [2.228, 7.192, 6.155], [9.763, 8.256, 13.421], [4.264, 2.882, 6.316], [7.805, 0.562, 6.37], [8.265, 0.832, 7.916], [9.149, 2.252, 10.907], [6.085, 2.783, 10.137], [6.852, 5.155, 9.375], [6.435, 10.212, 6.366], [4.238, 3.925, 7.574], [1.413, 6.55, 11.725], [4.31, 6.599, 7.454], [1.038, 6.6, 10.161], [3.308, 7.849, 7.164], [1.292, 3.534, 11.549], [1.057, 7.944, 9.233], [9.8, 1.023, 10.058], [7.058, 3.302, 6.054], [8.096, 8.653, 10.869], [3.005, 6.974, 11.801], [5.545, 3.432, 5.437], [0.199, 7.421, 7.95], [7.864, 1.931, 11.856], [0.694, 0.76, 17.371], [3.501, 5.537, 19.125], [3.244, 3.398, 23.427], [-0.638, 3.401, 24.902], [4.59, 8.785, 20.799], [1.994, 6.909, 19.644], [4.659, 5.153, 22.944], [2.129, 5.148, 23.139], [1.804, -0.103, 24.95], [4.252, 3.399, 17.305], [5.907, 1.647, 24.528], [-0.578, 5.21, 20.689], [7.381, 5.148, 23.14], [5.908, 8.646, 24.528], [2.913, 1.256, 19.05], [0.805, 8.457, 18.912], [3.384, -0.076, 21.346], [7.053, 6.896, 24.951], [4.612, 3.401, 24.899], [4.656, 1.651, 22.942], [7.356, 9.932, 18.392], [0.658, 8.646, 24.529], [8.694, 5.496, 19.112], [8.703, 3.408, 21.255], [0.658, 5.147, 24.53], [3.245, 6.898, 23.429], [8.606, 6.835, 21.311], [0.495, 5.201, 16.031], [0.658, 1.647, 24.528], [-0.638, -0.099, 24.901], [3.505, 8.484, 19.098], [8.495, 3.398, 23.428], [8.494, 6.9, 23.428], [-0.638, 6.902, 24.904], [-0.593, 1.652, 22.944], [5.719, 7.012, 20.91], [0.66, 0.138, 20.462], [5.094, 5.066, 17.685], [4.502, 5.287, 20.82], [2.13, 8.647, 23.14], [6.374, 7.761, 18.128], [1.901, -0.364, 18.29], [7.054, -0.103, 24.95], [0.626, 2.786, 20.32], [4.656, 8.555, 17.038], [3.467, 3.355, 21.232], [1.803, 6.895, 24.952], [2.13, 1.65, 23.138], [6.026, 4.835, 19.573], [7.38, 8.648, 23.139], [2.21, 1.638, 20.798], [1.804, 3.397, 24.953], [0.587, 7.036, 21.086], [8.494, -0.101, 23.426], [8.76, -0.17, 21.38], [7.303, 6.821, 19.684], [5.619, -0.183, 17.479], [3.243, -0.101, 23.427], [4.612, -0.098, 24.9], [-0.591, 5.152, 22.945], [7.38, 1.649, 23.138], [4.611, 6.901, 24.903], [-0.475, 8.78, 20.736], [-0.592, 8.651, 22.944], [8.348, 9.758, 16.711], [0.848, 5.32, 19.273], [5.909, 5.147, 24.529], [4.659, 8.651, 22.945], [3.251, 6.903, 21.308], [6.066, 9.838, 20.189], [7.054, 3.397, 24.952], [9.484, 1.595, 20.651], [9.666, 7.508, 16.797], [8.475, 3.657, 17.47], [3.889, 4.439, 13.851], [8.592, 8.477, 19.321], [8.131, 1.209, 19.176], [1.666, 3.386, 17.616], [4.253, 6.532, 16.642], [2.829, 9.407, 16.682], [5.776, 1.842, 20.478], [2.779, 9.79, 14.117], [5.085, 8.622, 15.1], [3.468, 1.739, 14.313], [6.718, 4.961, 16.552], [2.278, 0.66, 9.814], [9.488, 4.621, 14.41], [6.997, 9.972, 14.493], [8.719, 7.271, 14.167], [5.486, 1.976, 15.958], [5.919, 6.191, 14.451], [2.309, 6.202, 14.959], [-0.765, 0.906, 15.543]]}, "run_times": ["melt and quench of 2 cells with the learned potential PET-MAD, 64 runs (165 atoms): 3,746 to 5,618 s each on 4 vCPUs (AMD EPYC).", "r²SCAN relaxation, 124 runs (165 atoms): 135 to 843 s each on 16 vCPUs (AMD EPYC, Intel Xeon).", "HSE06 single point, 4 runs (165 atoms): 507 to 550 s each on 16 vCPUs (AMD EPYC)."]}